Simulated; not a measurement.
{"formula": "Ca2Ni16In", "space_group": "R3m", "property": "relaxed structure and formation energy", "method": {"name": "r²SCAN", "program": "dft", "known_error": "On magnetic metals in our tests, it missed measured formation enthalpies by 0.08 eV per atom and volumes by 2% on average. Its competing phases and elements may have used any of our builds. Put on one zero, their energies agreed within 0.13 meV per atom in nine of ten, but about one magnetic run in fifty ended in another state."}, "notes": ["A learned potential took the relaxation's first steps, and DFT finished it. No distortion of lower symmetry was looked for, except any that an order of spins or orbitals brings, so the crystal may be unstable against one.", "The hull is built from a list of measured and predicted phases of these elements, in the same method. Most of those were relaxed by a learned potential and then loosely by DFT, which in a few left the potential's cell as it was.", "In our tests the cohesive energies of 22 transition metals missed by 0.4 eV per atom on average, and a compound carries its elements' errors in proportion.", "The states at the Fermi level are averaged over about 0.1 eV.", "A label such as Ca1 counts that element's sites, in the structure's order.", "The formation energy is relative to fcc Ca, ferromagnetic fcc Ni and tetragonal In.", "Our list of phases has no other structure of this formula, so none was compared.", "r²SCAN can give a metal moments that are too large, or that the real one lacks, and can choose the wrong order."], "structure": {"cell": {"a": 8.344, "c": 12.058}, "sites": [["Ca", "3a", 0, 0, 0], ["Ca", "3a", 0, 0, 0.3041], ["Ni", "3a", 0, 0, 0.5399], ["Ni", "9b", 0.1624, 0.8376, 0.4811], ["Ni", "9b", 0.1684, 0.8316, 0.137], ["Ni", "9b", 0.1679, 0.8321, 0.8264], ["Ni", "18c", -0.0003, 0.2976, 0.6469], ["In", "3a", 0, 0, 0.7444]], "relaxed_in": "r²SCAN", "before_relaxation": {"source": "a calculated one from the Alexandria database", "space_group": "R3m", "cell": {"a": 8.423, "c": 12.2}, "sites": [["Ca", "3a", 0, 0, 0], ["Ca", "3a", 0, 0, 0.3049], ["Ni", "3a", 0, 0, 0.5394], ["Ni", "9b", 0.1626, 0.8374, 0.4819], ["Ni", "9b", 0.1682, 0.8318, 0.1378], ["Ni", "9b", 0.168, 0.832, 0.8274], ["Ni", "18c", 0.0002, 0.2989, 0.6478], ["In", "3a", 0, 0, 0.7439]]}}, "values": {"formation_energy_eV_per_atom": -0.047, "energy_above_hull_meV_per_atom": 40, "cohesive_energy_eV_per_atom": 4.31, "band_gap_eV": 0.0, "states_at_fermi_level_per_eV_per_atom": 1.07, "unenhanced_sommerfeld_coefficient_mJ_per_K2_per_mol_of_atoms": 2.53, "density_g_per_cm3": 7.77, "volume_Å3_per_atom": 12.75, "magnetic_order": "ferromagnetic", "kind_of_order_is_decided_in_this_method": true, "net_moment_μB_per_formula_unit": 8.08, "dimensions_of_bonding": 3, "is_polar": true, "nearest_neighbours_Å": {"Ni–Ni": 2.36, "Ni–In": 2.47, "Ca–Ni": 2.84}, "neighbours": {"Ca1": "18 Ni at 2.94 to 3.33 Å and 1 In at 3.08 Å", "Ca2": "19 Ni at 2.84 to 3.17 Å", "Ni1": "12 Ni (3 at 2.45, 3 at 2.53 and 6 at 2.80 Å), 1 In at 2.47 Å and 1 Ca at 2.84 Å", "Ni2": "9 Ni at 2.36 to 2.45 Å, 1 In at 2.61 Å and 2 Ca at 3.17 and 3.33 Å [icosahedron]", "Ni3": "9 Ni at 2.37 to 2.53 Å and 3 Ca (1 at 2.94, 1 at 3.11 and 1 at 3.16 Å) [distorted icosahedron]", "Ni4": "8 Ni (2 at 2.43, 2 at 2.45 and 4 at 2.51 Å), 1 In at 2.62 Å and 3 Ca (1 at 2.96, 1 at 3.07 and 1 at 3.20 Å) [distorted icosahedron]", "Ni5": "9 Ni at 2.36 to 2.80 Å, 1 In at 2.75 Å and 2 Ca at 2.94 and 2.95 Å", "In": "13 Ni at 2.47 to 2.75 Å and 1 Ca at 3.08 Å"}, "shortest_distances_of_other_pairs_Å": {"Ca–Ca": 3.67}, "lowest_mixture_of_other_formulas": [{"formula": "Ni", "share_of_atoms": 0.658}, {"formula": "Ca2Ni7", "space_group": "R-3m", "share_of_atoms": 0.237, "formation_energy_eV_per_atom": -0.105, "structure_is_from": "the Materials Project"}, {"formula": "CaIn", "space_group": "I4/mmm", "share_of_atoms": 0.105, "formation_energy_eV_per_atom": -0.586, "structure_is_from": "the Materials Project"}], "energy_above_that_mixture_meV_per_atom": 40}, "notes_on_the_results": {"notes": ["The relaxed crystal is itself among the listed phases, one from Alexandria."]}, "run_times": {"relaxation_and_ground_state": ["The learned potential PET-OMat, first guess at the structure, which DFT may not use (19 atoms): 11 s on 4 vCPUs (AMD EPYC).", "r²SCAN single point, 2 runs (19 atoms): 60 s (200 k-points, light settings) and 85 s (50 k-points, spin-polarised) on 4 vCPUs (Intel Xeon).", "r²SCAN single point, 32 runs (spin-polarised): from 18 s (19 atoms, 200 k-points, light settings) to 8.3 min (38 atoms, 180 k-points) on 16 vCPUs, summing to 51 min.", "r²SCAN relaxation, 2 runs (spin-polarised, 5 steps): 83 s (19 atoms, 175 k-points) and 2.5 min (38 atoms, 90 k-points) on 16 vCPUs.", "r²SCAN single point with band energies (19 atoms, 400 k-points, bands at 110 k-points, spin-polarised): 2.4 min on 16 vCPUs (Intel Xeon).", "Together these used 15 vCPU-hours."]}}